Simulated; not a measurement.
{"property": "hyperfine couplings of a paramagnetic defect, as ESR and ENDOR would see them", "host": "wurtzite GaN", "formula": "GaN", "defect": "Fe on a site of Ga next to Sc on a site of Ga", "symbol": "Fe_Ga–Sc_Ga", "charge": 0, "spin_S": "5/2", "method": "Every coupling is calculated by DFT, and not measured, in the plane-wave PAW program VASP 6.6.1 (a patched build), with the tensors as in Szász, Hornos, Marsman and Gali (Phys. Rev. B 88, 075202). Each is under its method's name: the screened hybrid HSE06; DD-PBE0, an unscreened hybrid with a share of 1/ε∞ = 0.184 of exact exchange (with ε∞ from r²SCAN in our DFT code); the meta-GGA r²SCAN; or the GGA PBEsol. With less exact exchange a trapped carrier tends to spread further. The cell has 156 sites, on r²SCAN's lattice from our DFT code, with the Γ point alone, a cutoff of 405 eV and the PAW files Fe_pv, Ga_d_GW, N and Sc_sv. The starting structure and the spin came from an earlier search over sites, shapes and spins, in r²SCAN and HSE06 in our DFT code. HSE06 relaxed it at that spin, aiming at forces under 0.05 eV/Å. Each method was then made self-consistent at that one structure and spin, from HSE06's orbitals. To show the one k-point's error, which is probably smaller in the hybrids, PBEsol was also run on a 2×2×2 Monkhorst–Pack mesh. The contact term includes VASP's perturbative term for the core's polarisation at Fe, N and Sc, which VASP finds with a GGA's potential in every method. It leaves out the frozen core's polarisation at Ga. No zero-field splitting is given, since this method can't give one for spins on heavier atoms or on separate anions. The calculation is scalar-relativistic, with no spin–orbit coupling, and so has no g shift and no orbital term. It has no vibrations either. Nuclear spins, moments and abundances are from EasySpin's table, after Stone (IAEA INDC(NDS)-0658 and 0650).", "lab_check": "For transition-metal guests' own nuclei, the method missed its check against 28 measured couplings: HSE06's median error in a coupling's size was 39%, with 8 within 30%. DD-PBE0's was 39%, r²SCAN's 51% and PBEsol's 48%. Even the 16 d³ and d⁵ ions of V to Fe, which have little orbital moment, were all too small in size in HSE06, by 30 to 57%. The 5 d⁷ and d⁸ ions of Co, Ni and Cu, whose orbital term is left out, were all too large, by 15 to 216%. For nuclei other than transition-metal guests' own, the method passed its check against 73 measured couplings of 45 centres: HSE06's median error in a coupling's size was 7%, with 65 within 30%. DD-PBE0's was 7%, r²SCAN's 10% and PBEsol's 19%. HSE06's median error in 16 measured quadrupole couplings' sizes was 8%, and 58 of 71 centres had the point group of their source's model. Signs weren't checked, and many of the measured values were read from abstracts or from others' tables. Another 8 measured centres have no finished calculation.", "known_error": "In tests in HSE06 on a few centres, the largest coupling of the atom with the most spin changed by up to 7% in a cell twice as large (5 centres, in SiC, AlN, Si₃N₄ and HfO₂), by up to 3% with a higher cutoff and finer grids (9 centres), and by under 1% when relaxed further (10). In the first two of those tests, weaker couplings changed by up to 11% and 6%. All of those were at the Γ point. For five more centres in smaller cells of InGaZnO₄, In₂O₃ and ZnO, three of them at a mean-value point, the higher cutoff and finer grids changed none by over 4%. In narrower gaps the spin reaches further, and the errors are larger: for Se⁺ in Si, in PBEsol, 512 sites on a mesh changed the nearest Si's coupling by about 20%, and a weaker one by over a factor of two. Each PAW file was tested on a few small radicals or free ions, against all-electron X2C in PySCF in the same functional, with the coupling's operator by our own code. Each isotope below has VASP's error in a for the worst test with s-like spin, and for the worst with pure p or d spin, whose a comes from polarisation alone, where there was such a test. Those errors are percentages of the all-electron HSE06 value, and a positive one lies on the side away from zero. With p or d spin, much of r²SCAN's and PBEsol's difference from HSE06 in a is this error in the core's treatment, so b and the atoms' spins compare the functionals more fairly. The field gradients weren't tested in that way. Quadrupole couplings of B, Zn, Ga, Ge and In may be somewhat off. Searching 61 defects again, with three times the random moves, found a lower state at 7 of their 183 stable charges (4%).", "definitions": "Couplings are for H = S·A·I, with the state's whole spin S, and include the sign of the isotope's magnetic moment. The isotropic part a is the contact term. The axial part b is half of the dipolar principal value of largest size, so an axial tensor has a + 2b along its axis and a − b across it. At g = 2, 28.0 MHz splits a line by 1 mT. Vzz is the electric field gradient's principal value of largest size, and η is |Vxx − Vyy|/|Vzz|. In the methods other than HSE06, b and Vzz are from the principal values whose axes lie nearest to HSE06's. An atom's spin is the net spin, in electrons, of all the space that is nearer to it than to any other atom, so a vacancy's is shared among its neighbours. The parts by angular momentum are those within its PAW sphere, which misses much of a diffuse orbital and can take in some of a neighbour's. Places are in Å from the defect's middle. They and the axes are in the Cartesian frame of the primitive cell below. A small v is a vacancy.", "notes": ["Spin lies in the d shell of Fe. Except in high-spin d⁵ and octahedral d³, the missing orbital term can change its couplings by up to a factor of three, or even their sign."], "structure_in_HSE06": {"in_words": "One Fe lies on a 4-fold site of Ga, with 4 N at 1.94 to 1.97 Å. One Sc lies on a 4-fold site of Ga, with 4 N at 2.05 to 2.07 Å. Those two atoms are 3.21 Å apart.", "atoms_as_element_x_y_z_spin": ["Fe -0.81 -1.39 0.02 4.12", "Sc 0.81 1.39 -0.02 0.02", "N -0.89 0.43 -0.66 0.17", "N -2.41 -2.31 -0.62 0.17", "N 0.83 -2.29 -0.62 0.16", "N -0.79 -1.36 1.99 0.16", "N 2.50 0.42 -0.65 0.00", "N 0.81 3.34 -0.65 0.00", "N 0.81 1.39 2.05 0.00"]}, "spin_on_all_atoms_by_element": {"HSE06": {"Fe": 4.12, "Ga": 0.1, "N": 0.75, "Sc": 0.02}, "DD-PBE0": {"Fe": 4.05, "Ga": 0.12, "N": 0.81, "Sc": 0.03}, "r²SCAN": {"Fe": 3.97, "Ga": 0.12, "N": 0.88, "Sc": 0.03}, "PBEsol": {"Fe": 3.8, "Ga": 0.17, "N": 0.99, "Sc": 0.04}, "PBEsol on the mesh": {"Fe": 3.8, "Ga": 0.18, "N": 0.98, "Sc": 0.04}}, "isotopes": {"⁵⁷Fe": {"I": "1/2", "γ/2π_MHz/T": 1.379, "natural_abundance_percent": 2.119, "tests_on_radicals": {"with pure d spin": {"all_electron_a_in_HSE06_MHz": -40.0, "VASP's_error_percent": {"HSE06": -3, "r²SCAN": 23, "PBEsol": 2}}}}, "⁴⁵Sc": {"I": "7/2", "γ/2π_MHz/T": 10.359, "Q_barn": -0.22, "natural_abundance_percent": 100.0, "tests_on_radicals": {"with pure d spin": {"all_electron_a_in_HSE06_MHz": -230, "VASP's_error_percent": {"HSE06": 3, "r²SCAN": -24, "PBEsol": 4}}, "with s-like spin": {"all_electron_a_in_HSE06_MHz": 1569, "VASP's_error_percent": {"HSE06": -4, "r²SCAN": 1, "PBEsol": -4}}, "VASP's_error_in_b_in_HSE06_percent": 13}}, "⁶⁹Ga": {"I": "3/2", "γ/2π_MHz/T": 10.248, "Q_barn": 0.171, "natural_abundance_percent": 60.108, "tests_on_radicals": {"with s-like spin": {"all_electron_a_in_HSE06_MHz": 1783, "VASP's_error_percent": {"HSE06": -1, "r²SCAN": -3, "PBEsol": 0}}, "with pure p spin": {"all_electron_a_in_HSE06_MHz": -310, "VASP's_error_percent": {"HSE06": 22, "r²SCAN": 31, "PBEsol": 5}}, "VASP's_error_in_b_in_HSE06_percent": -2}}, "¹⁴N": {"I": "1", "γ/2π_MHz/T": 3.078, "Q_barn": 0.02044, "natural_abundance_percent": 99.632, "tests_on_radicals": {"with s-like spin": {"all_electron_a_in_HSE06_MHz": 127, "VASP's_error_percent": {"HSE06": 2, "r²SCAN": 13, "PBEsol": 5}}, "with pure p spin": {"all_electron_a_in_HSE06_MHz": 26.2, "VASP's_error_percent": {"HSE06": 6, "r²SCAN": 67, "PBEsol": 22}}, "VASP's_error_in_b_in_HSE06_percent": 3}}}, "about_the_shells": "No symmetry was imposed on the runs. The approximate point group has those of the crystal's operations that keep the nearby atoms within 0.07 Å (0.2 Å in a flexible network, if its bonds match), and the main spins and their couplings within 15%, in HSE06 or on a mesh if one was run. Spins and tensors are averaged over it, since the supercell and its k-point often have less symmetry than the defect. Where they split like nuclei by more than that, the group found is too low. A shell is the nuclei of one element that lie about as far from the defect's middle and whose principal values match within about 5% of the largest, by symmetry or by chance. Its values are their mean, and its place, neighbours and axis are those of one of them. Only the defect's own atoms, those with the most spin and the most strongly coupled are given, and none that lies nearly as close to the defect's image in the next cell. The values are for one frozen structure, whose spin can be gathered on fewer atoms than ESR finds. A real centre that hops or tunnels between like distortions shows their average, and one on another of the host's sites may differ.", "approximate_point_group": "C1", "shells": [{"nucleus": "⁵⁷Fe", "count": 1, "role": "the defect's own and the one with the most spin in HSE06", "place_Å": "-0.81 -1.39 0.02", "neighbours": "4 N at 1.94 to 1.97 Å", "spin_on_each_atom": {"HSE06": 4.119, "DD-PBE0": 4.05, "r²SCAN": 3.972, "PBEsol": 3.799, "PBEsol on the mesh": 3.799}, "spin_in_its_sphere_in_HSE06": {"s": 0.017, "p": 0.091, "d": 3.92}, "isotropic_a_MHz": {"HSE06": -15.3, "DD-PBE0": -14.5, "r²SCAN": -10.8, "PBEsol": -11.3, "PBEsol on the mesh": -11.2}, "core's_part_of_a_in_HSE06_MHz": -27.2, "axial_b_MHz": {"HSE06": 0.08, "DD-PBE0": 0.1, "r²SCAN": 0.1, "PBEsol": 0.15, "PBEsol on the mesh": 0.14}, "principal_values_in_HSE06_MHz": [-15.5, -15.3, -15.1]}, {"nucleus": "⁴⁵Sc", "count": 1, "role": "the defect's own", "place_Å": "0.81 1.39 -0.02", "from_the_nearest_atom_with_the_most_spin_Å": 3.21, "neighbours": "4 N at 2.05 to 2.07 Å", "spin_on_each_atom": {"HSE06": 0.022, "DD-PBE0": 0.025, "r²SCAN": 0.028, "PBEsol": 0.039, "PBEsol on the mesh": 0.038}, "spin_in_its_sphere_in_HSE06": {"s": 0.002, "p": 0.003, "d": 0.02}, "isotropic_a_MHz": {"HSE06": 3.81, "DD-PBE0": 4.2, "r²SCAN": 4.83, "PBEsol": 5.45, "PBEsol on the mesh": 5.86}, "core's_part_of_a_in_HSE06_MHz": -0.53, "axial_b_MHz": {"HSE06": -0.52, "DD-PBE0": -0.56, "r²SCAN": -0.57, "PBEsol": -0.69, "PBEsol on the mesh": -0.69}, "principal_values_in_HSE06_MHz": [4.59, 4.07, 2.76], "axis_of_b_in_HSE06": "-0.44 0.26 0.86", "quadrupole_coupling_eQVzz/h_MHz": {"HSE06": -5.37, "DD-PBE0": -5.38, "r²SCAN": -5.54, "PBEsol": -5.45, "PBEsol on the mesh": -5.48}, "η_in_HSE06": 0.19}, {"nucleus": "⁶⁹Ga", "count": 1, "place_Å": "2.43 -1.39 0.02", "from_the_nearest_atom_with_the_most_spin_Å": 3.24, "neighbours": "4 N at 1.93 to 1.96 Å", "spin_on_each_atom": {"HSE06": 0.01, "DD-PBE0": 0.011, "r²SCAN": 0.011, "PBEsol": 0.015, "PBEsol on the mesh": 0.015}, "spin_in_its_sphere_in_HSE06": {"s": 0.002, "p": 0.005, "d": 0.004}, "isotropic_a_MHz": {"HSE06": 7.63, "DD-PBE0": 8.38, "r²SCAN": 8.84, "PBEsol": 11.5, "PBEsol on the mesh": 12.0}, "axial_b_MHz": {"HSE06": 0.98, "DD-PBE0": 1.03, "r²SCAN": 1.05, "PBEsol": 1.23, "PBEsol on the mesh": 1.23}, "principal_values_in_HSE06_MHz": [9.58, 7.0, 6.31], "axis_of_b_in_HSE06": "0.88 0.39 0.28", "quadrupole_coupling_eQVzz/h_MHz": {"HSE06": 4.51, "DD-PBE0": 4.49, "r²SCAN": 4.5, "PBEsol": 4.44, "PBEsol on the mesh": 4.46}, "η_in_HSE06": 0.4}, {"nucleus": "⁶⁹Ga", "count": 1, "place_Å": "-2.42 1.39 0.02", "from_the_nearest_atom_with_the_most_spin_Å": 3.21, "neighbours": "4 N at 1.93 to 1.96 Å", "spin_on_each_atom": {"HSE06": 0.011, "DD-PBE0": 0.012, "r²SCAN": 0.012, "PBEsol": 0.016, "PBEsol on the mesh": 0.016}, "spin_in_its_sphere_in_HSE06": {"s": 0.002, "p": 0.005, "d": 0.004}, "isotropic_a_MHz": {"HSE06": 7.31, "DD-PBE0": 7.96, "r²SCAN": 8.43, "PBEsol": 10.8, "PBEsol on the mesh": 11.9}, "axial_b_MHz": {"HSE06": 1.09, "DD-PBE0": 1.16, "r²SCAN": 1.17, "PBEsol": 1.35, "PBEsol on the mesh": 1.34}, "principal_values_in_HSE06_MHz": [9.5, 6.57, 5.86], "axis_of_b_in_HSE06": "0.76 -0.56 -0.33", "quadrupole_coupling_eQVzz/h_MHz": {"HSE06": -4.21, "DD-PBE0": -4.28, "r²SCAN": -4.31, "PBEsol": -4.51, "PBEsol on the mesh": -4.58}, "η_in_HSE06": 0.48}, {"nucleus": "⁶⁹Ga", "count": 1, "place_Å": "-0.81 0.46 -2.60", "from_the_nearest_atom_with_the_most_spin_Å": 3.2, "neighbours": "4 N at 1.94 to 1.96 Å", "spin_on_each_atom": {"HSE06": 0.01, "DD-PBE0": 0.011, "r²SCAN": 0.012, "PBEsol": 0.015, "PBEsol on the mesh": 0.015}, "spin_in_its_sphere_in_HSE06": {"s": 0.002, "p": 0.006, "d": 0.004}, "isotropic_a_MHz": {"HSE06": 6.95, "DD-PBE0": 7.56, "r²SCAN": 8.14, "PBEsol": 10.4, "PBEsol on the mesh": 11.1}, "axial_b_MHz": {"HSE06": 1.14, "DD-PBE0": 1.2, "r²SCAN": 1.21, "PBEsol": 1.42, "PBEsol on the mesh": 1.41}, "principal_values_in_HSE06_MHz": [9.23, 6.15, 5.49], "axis_of_b_in_HSE06": "-0.05 -0.13 0.99", "quadrupole_coupling_eQVzz/h_MHz": {"HSE06": -5.04, "DD-PBE0": -5.09, "r²SCAN": -5.07, "PBEsol": -5.28, "PBEsol on the mesh": -5.28}, "η_in_HSE06": 0.87}, {"nucleus": "⁶⁹Ga", "count": 1, "place_Å": "-0.79 0.47 2.64", "from_the_nearest_atom_with_the_most_spin_Å": 3.21, "neighbours": "4 N at 1.94 to 1.95 Å", "spin_on_each_atom": {"HSE06": 0.009, "DD-PBE0": 0.01, "r²SCAN": 0.011, "PBEsol": 0.014, "PBEsol on the mesh": 0.014}, "spin_in_its_sphere_in_HSE06": {"s": 0.002, "p": 0.005, "d": 0.003}, "isotropic_a_MHz": {"HSE06": 6.73, "DD-PBE0": 7.45, "r²SCAN": 8.27, "PBEsol": 10.7, "PBEsol on the mesh": 11.6}, "axial_b_MHz": {"HSE06": 1.01, "DD-PBE0": 1.06, "r²SCAN": 1.08, "PBEsol": 1.26, "PBEsol on the mesh": 1.25}, "principal_values_in_HSE06_MHz": [8.74, 6.04, 5.4], "axis_of_b_in_HSE06": "-0.03 0.90 0.43", "quadrupole_coupling_eQVzz/h_MHz": {"HSE06": -1.87, "DD-PBE0": -1.88, "r²SCAN": -1.86, "PBEsol": -1.95, "PBEsol on the mesh": -1.88}, "η_in_HSE06": 0.97}, {"nucleus": "⁶⁹Ga", "count": 2, "place_Å": "-2.38 -2.29 -2.57", "from_the_nearest_atom_with_the_most_spin_Å": 3.16, "neighbours": "4 N at 1.94 to 1.95 Å", "spin_on_each_atom": {"HSE06": 0.009, "DD-PBE0": 0.01, "r²SCAN": 0.01, "PBEsol": 0.014, "PBEsol on the mesh": 0.014}, "spin_in_its_sphere_in_HSE06": {"s": 0.002, "p": 0.004, "d": 0.004}, "isotropic_a_MHz": {"HSE06": 6.38, "DD-PBE0": 7.07, "r²SCAN": 7.51, "PBEsol": 10.2, "PBEsol on the mesh": 10.1}, "axial_b_MHz": {"HSE06": 0.94, "DD-PBE0": 0.99, "r²SCAN": 0.99, "PBEsol": 1.17, "PBEsol on the mesh": 1.17}, "principal_values_in_HSE06_MHz": [8.26, 5.84, 5.05], "axis_of_b_in_HSE06": "0.11 0.06 0.99", "η_in_HSE06": 0.59}, {"nucleus": "¹⁴N", "count": 2, "place_Å": "-0.79 -1.36 1.99", "from_the_nearest_atom_with_the_most_spin_Å": 1.97, "neighbours": "3 Ga at 1.94 to 1.95 Å and 1 Fe at 1.97 Å", "spin_on_each_atom": {"HSE06": 0.159, "DD-PBE0": 0.168, "r²SCAN": 0.18, "PBEsol": 0.197, "PBEsol on the mesh": 0.195}, "spin_in_its_sphere_in_HSE06": {"s": 0.009, "p": 0.096}, "isotropic_a_MHz": {"HSE06": 4.89, "DD-PBE0": 4.79, "r²SCAN": 6.16, "PBEsol": 4.31, "PBEsol on the mesh": 4.41}, "core's_part_of_a_in_HSE06_MHz": -1.46, "axial_b_MHz": {"HSE06": 0.94, "DD-PBE0": 0.96, "r²SCAN": 1.0, "PBEsol": 0.94, "PBEsol on the mesh": 0.93}, "principal_values_in_HSE06_MHz": [6.77, 3.99, 3.89], "axis_of_b_in_HSE06": "0.01 -0.01 1.00", "quadrupole_coupling_eQVzz/h_MHz": {"HSE06": -0.76, "DD-PBE0": -0.74, "r²SCAN": -0.73, "PBEsol": -0.71, "PBEsol on the mesh": -0.71}, "η_in_HSE06": 0.08}], "agreement_between_methods": {"about": "Each is against HSE06. The overlap is 1 − Σ|s − s′|/Σ(|s| + |s′|) over all atoms, and is 1 where their spins are the same. The counts and the mean are over the shells above that have a principal value of 5 MHz or more in HSE06, and the mean is of the changes' sizes, in the principal value whose axis lies nearest to that of HSE06's largest.", "DD-PBE0": {"overlap_of_the_atoms'_spins": 0.99, "shells_with_the_same_sign_of_a": "7 of 7", "same_strongest_shell": true, "mean_change_in_the_largest_principal_value_percent": 7}, "r²SCAN": {"overlap_of_the_atoms'_spins": 0.97, "shells_with_the_same_sign_of_a": "7 of 7", "same_strongest_shell": true, "mean_change_in_the_largest_principal_value_percent": 18}, "PBEsol": {"overlap_of_the_atoms'_spins": 0.94, "shells_with_the_same_sign_of_a": "7 of 7", "same_strongest_shell": false, "mean_change_in_the_largest_principal_value_percent": 39}}, "host_crystal": {"space_group": "P6_3mc", "primitive_cell_Å": ["3.1839 0.0000 0.0000", "-1.5920 2.7574 0.0000", "0.0000 0.0000 5.1846"], "supercell_matrix": [[3, -1, 1], [-2, -3, 2], [1, -2, -2]], "nearest_image_Å": 12.6}, "run_times": ["a rough start in PBEsol or PBEsol+U, an HSE06 relaxation, and the couplings in HSE06 and then in the three other methods, and in PBEsol on a mesh, in VASP (156 atoms): 9,899 s on 32 vCPUs (AMD EPYC)."]}